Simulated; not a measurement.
{"formula": "Ho2NiSn6", "space_group": "Cmmm", "property": "orbital make-up of the electronic states", "method": {"name": "r²SCAN, with Löwdin's projections of the states", "program": "our DFT code", "known_error": "In our tests on 61 crystals, our DFT code and VASP agreed within 0.05 eV on a centre and 1 point on a share nine times in ten, but another choice of orbitals often changes a share by 10 to 60% of itself, and typically moves a centre by 0.1 eV, or by 0.3 for an early metal's d and 0.7 for a metal's p."}, "notes": ["Our DFT code projects the states on free atoms' orbitals, made orthogonal by Löwdin's method, and our own script averages over energy, so counts and shares are approximate.", "A shell's centre is the mean energy of the middle 80% of its filled states, over all its element's atoms, and its marks are the means around their 10% and 90% points. Its count includes its share of the bonds, so a formally empty shell has one too.", "Energies are from the Fermi level, and states are counted down to −12 eV, or −17 for Ho 5d, Sn 5s and Sn 5p. A shell may have gaps between its marks, so its centre is a mean and needn't be a level. Weight in a distant band can pull a mark far out, and the centre too.", "Densities of states are of both spins, and are converged to about 5%, except beside narrow peaks and in dips. Those at the Fermi level are averaged over about 0.1 eV, so beside a steep edge they take in its tail.", "The rest of the states lies in shells that aren't named, such as most elements' outer s, or in no orbital, as between the atoms. Most metals' empty p shells aren't projected on, so their neighbours' counts and shares take in part of that weight.", "The d shell of Ho is wide enough to take in part of the neighbours' states, so its weight in the filled states and at the Fermi level can be too high.", "These states are calculated without spin–orbit coupling, which would split Sn 5p.", "The remaining notes are on the crystal's structure and ground state.", "Ho is calculated as trivalent, with its 4f electrons held in the core, so their moment and levels are left out. Its PAW file is pslibrary's, regenerated with an added f projector that was set by agreement with VASP.", "The ground state's values with spin–orbit coupling are our DFT code's without it, plus the changes that VASP finds in r²SCAN, since our DFT code can't add it with our PAW files that hold 4f electrons in the core."], "caution": "The crystal's structure or ground state is in some doubt; see the notes after the results.", "values": {"filled_shells": {"Ho 5d": {"electrons_per_atom": 2.3, "centre_eV": -2.31, "lower_mark_eV": -7.1, "upper_mark_eV": -0.5}, "Ni 3d": {"electrons_per_atom": 8.9, "centre_eV": -2.11, "lower_mark_eV": -3.4, "upper_mark_eV": -1.2}, "Sn 5s": {"electrons_per_atom": 1.4, "centre_eV": -7.43, "lower_mark_eV": -10.0, "upper_mark_eV": -3.0}, "Sn 5p": {"electrons_per_atom": 2.7, "centre_eV": -3.09, "lower_mark_eV": -7.6, "upper_mark_eV": -0.8}}, "states_at_the_fermi_level_per_eV_per_atom": 0.31, "mean_states_per_eV_per_atom_in_ranges_from_the_fermi_level": {"−1.5 to 0 eV": 0.55, "−0.3 to 0 eV": 0.35, "0 to 0.3 eV": 0.31, "0 to 1.5 eV": 0.37}, "shares_at_the_fermi_level_percent": {"Sn 5p": 49, "Ho 5d": 32, "Ni 3d": 9, "Sn 5s": 6, "the rest": 4}, "states_at_the_fermi_level_per_eV_per_atom_of_its_element": {"Ho 5d": 0.45, "Ni 3d": 0.25, "Sn 5s": 0.03, "Sn 5p": 0.23}}, "structure": {"cell": {"a": 4.317, "b": 22.728, "c": 4.376}, "sites": [["Ho", "4i", 0, 0.1758, 0], ["Ni", "2c", 0.5, 0, 0.5], ["Sn", "4i", 0, 0.4316, 0], ["Sn", "4j", 0, 0.0693, 0.5], ["Sn", "4j", 0, 0.2937, 0.5]], "relaxed_in": "r²SCAN", "starting_structure": "a calculated one from the Open Quantum Materials Database"}, "ground_state": {"method": "r²SCAN", "program": "our DFT code", "energy_above_hull_meV_per_atom": 0, "magnetic_order_without_4f_moments": "none"}, "notes_on_the_results": {"notes": ["Within 1.5 eV of the Fermi level the density of states, per eV and atom and averaged over about 0.1 eV, is highest (0.94) at the lower end of that range. Within 1.5 eV of the Fermi level it is lowest (0.27) at +0.70 eV.", "The remaining notes are on the crystal's structure and ground state.", "Learned potentials relaxed some other structures of this formula and put them higher, and DFT didn't calculate them, so one may still be lower."]}, "run_times": {"this_property": ["Our DFT code, r²SCAN single point with density of states (9 atoms, 648 k-points, 3,840-point k-mesh for the density of states): 1.7 min on 16 vCPUs (AMD EPYC)."]}}